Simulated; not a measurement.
{"series": "The Σ3 (77-5)/(-1 -1 11)[1-10] asymmetric tilt boundary in fcc crystals", "what_changes": "the crystal", "about": "These values are gathered from the members' own records, and the series may have further members that aren't given here. A pair of members is compared in the methods that have both. The methods disagree on it if two put it in opposite orders, each by more than any stated margin, and it's otherwise too close to tell if one is within that margin. Signs are counted likewise. A percentage is null where the mean size is within the margin. Agreement between methods doesn't show that they're right.", "quantities": [{"quantity": "the boundary's energy, in J/m²", "methods_and_checks": [{"for": ["Ag", "Al", "Au", "Cu", "Ir", "Rh"], "about": "DFT at 0 K in the DFT code, on the lowest form that a search with potentials found, but for any that was set aside. r²SCAN relaxed it, and PBEsol and RPBE are single points, scaled to their own bulk volumes. The parted faces keep the boundary's repeat, with no larger reconstruction, and may keep part of the boundary. This sort missed its lab check, of clean boundaries in metals. The median of three of our higher-energy boundaries stood for a polycrystal. The energies were measured hot, and ours are at 0 K. Works of separation are unchecked."}, {"for": ["Pd", "Pt"], "about": "DFT at 0 K in the DFT code, on the lowest form that a search with potentials found, but for any that was set aside. The parted faces keep the boundary's repeat, with no larger reconstruction, and may keep part of the boundary. This sort missed its lab check, of clean boundaries in metals. The median of three of our higher-energy boundaries stood for a polycrystal. The energies were measured hot, and ours are at 0 K. Works of separation are unchecked."}], "members": [{"member": "Ag", "note": "The grains are distorted even in their middles (an atom's neighbours lie up to 0.22 Å from their places), so the two boundaries interact. ", "r²SCAN": 0.372, "PBEsol": 0.444, "RPBE": 0.296}, {"member": "Al", "r²SCAN": 0.5, "PBEsol": 0.403, "RPBE": 0.359}, {"member": "Au", "note": "With all its atoms free, the cleaved cell's thin grains or its second boundary changed, and r²SCAN's work of separation was 1.54 J/m². So the half of it around that boundary was held, which can leave the work a few per cent high.", "r²SCAN": 0.28, "PBEsol": 0.388, "RPBE": 0.23}, {"member": "Cu", "note": "The grains are distorted even in their middles (an atom's neighbours lie up to 0.19 Å from their places), so the two boundaries interact. ", "r²SCAN": 0.659, "PBEsol": 0.681, "RPBE": 0.534}, {"member": "Ir", "r²SCAN": 1.48, "PBEsol": 1.597, "RPBE": 1.348}, {"member": "Pd"}, {"member": "Pt"}, {"member": "Rh", "r²SCAN": 1.245, "PBEsol": 1.362, "RPBE": 1.112}]}, {"quantity": "the work of separation, in J/m²", "methods_and_checks": [{"for": ["Ag", "Al", "Au", "Cu", "Ir", "Rh"], "about": "DFT at 0 K in the DFT code, on the lowest form that a search with potentials found, but for any that was set aside. r²SCAN relaxed it, and PBEsol and RPBE are single points, scaled to their own bulk volumes. The parted faces keep the boundary's repeat, with no larger reconstruction, and may keep part of the boundary. This sort missed its lab check, of clean boundaries in metals. The median of three of our higher-energy boundaries stood for a polycrystal. The energies were measured hot, and ours are at 0 K. Works of separation are unchecked."}, {"for": ["Pd", "Pt"], "about": "DFT at 0 K in the DFT code, on the lowest form that a search with potentials found, but for any that was set aside. The parted faces keep the boundary's repeat, with no larger reconstruction, and may keep part of the boundary. This sort missed its lab check, of clean boundaries in metals. The median of three of our higher-energy boundaries stood for a polycrystal. The energies were measured hot, and ours are at 0 K. Works of separation are unchecked."}], "members": [{"member": "Ag", "note": "The grains are distorted even in their middles (an atom's neighbours lie up to 0.22 Å from their places), so the two boundaries interact. ", "r²SCAN": 1.66, "PBEsol": 1.8, "RPBE": 0.96}, {"member": "Al", "r²SCAN": 1.62, "PBEsol": 1.78, "RPBE": 1.35}, {"member": "Au", "note": "With all its atoms free, the cleaved cell's thin grains or its second boundary changed, and r²SCAN's work of separation was 1.54 J/m². So the half of it around that boundary was held, which can leave the work a few per cent high.", "r²SCAN": 1.6, "PBEsol": 1.83, "RPBE": 0.9}, {"member": "Cu", "note": "The grains are distorted even in their middles (an atom's neighbours lie up to 0.19 Å from their places), so the two boundaries interact. ", "r²SCAN": 2.84, "PBEsol": 2.99, "RPBE": 1.99}, {"member": "Ir", "r²SCAN": 4.54, "PBEsol": 4.81, "RPBE": 3.69}, {"member": "Pd"}, {"member": "Pt"}, {"member": "Rh", "r²SCAN": 3.9, "PBEsol": 4.2, "RPBE": 3.05}]}, {"quantity": "the excess volume, in Å³/Å²", "methods_and_checks": [{"for": ["Ag", "Al", "Au", "Cu", "Ir", "Rh"], "about": "DFT at 0 K in the DFT code, on the lowest form that a search with potentials found, but for any that was set aside. r²SCAN relaxed it, and PBEsol and RPBE are single points, scaled to their own bulk volumes. The parted faces keep the boundary's repeat, with no larger reconstruction, and may keep part of the boundary. This sort missed its lab check, of clean boundaries in metals. The median of three of our higher-energy boundaries stood for a polycrystal. The energies were measured hot, and ours are at 0 K. Works of separation are unchecked."}, {"for": ["Pd", "Pt"], "about": "DFT at 0 K in the DFT code, on the lowest form that a search with potentials found, but for any that was set aside. The parted faces keep the boundary's repeat, with no larger reconstruction, and may keep part of the boundary. This sort missed its lab check, of clean boundaries in metals. The median of three of our higher-energy boundaries stood for a polycrystal. The energies were measured hot, and ours are at 0 K. Works of separation are unchecked."}], "members": [{"member": "Ag", "note": "The grains are distorted even in their middles (an atom's neighbours lie up to 0.22 Å from their places), so the two boundaries interact. ", "r²SCAN": 0.2}, {"member": "Al", "r²SCAN": 0.29}, {"member": "Au", "note": "With all its atoms free, the cleaved cell's thin grains or its second boundary changed, and r²SCAN's work of separation was 1.54 J/m². So the half of it around that boundary was held, which can leave the work a few per cent high.", "r²SCAN": 0.25}, {"member": "Cu", "note": "The grains are distorted even in their middles (an atom's neighbours lie up to 0.19 Å from their places), so the two boundaries interact. ", "r²SCAN": 0.16}, {"member": "Ir", "r²SCAN": 0.25}, {"member": "Pd"}, {"member": "Pt"}, {"member": "Rh", "r²SCAN": 0.21}]}]}